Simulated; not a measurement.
{"formula": "Ti4V2O9", "space_group": "Cc", "property": "lattice thermal conductivity", "of": {"temperature_K": 600}, "method": {"name": "the phonons' Boltzmann equation with three-phonon, four-phonon and isotope scattering but none by spins, and wave-like tunnelling between branches, on forces from r²SCAN+U", "program": "The DFT code, phono3py 4.13 and FourPhonon 1.3, with our own scripts for the force constants", "known_error": "Our test against measurement left out runs that failed such a check."}, "notes": ["The crystal is taken as perfectly ordered, and any mixing of its elements on one kind of site, as in a solid solution, would usually lower the conductivity, and greatly if their masses differ widely.", "The forces are those of the antiferromagnetic state that was calculated, at 0 K. Heat that the spins carry is left out, and so is their scattering of phonons. That scattering would lower the lattice's part, above all where the spins are disordered. In our test at 300 K, MnF₂, MnO and MnTe, and NiO and Fe₂O₃ with a U, came out at 0.7 to 1.4 times their measured conductivities, but Cr₂O₃ at 3.4 times.", "An element's sites are numbered in the order in which the structure lists them.", "Wavevectors q are in the reciprocal axes of the conventional cell.", "The remaining notes are on the crystal's structure and ground state.", "In our tests on oxides, the gap in r²SCAN with a U missed measured ones by 0.5 eV on average, and was about as often too wide as too narrow.", "r²SCAN+U can choose the wrong magnetic order, or give one to a crystal that really has none.", "With a U, an order of the d orbitals can distort a crystal far more than it really does."], "caution": "Some of these results are doubtful; see the notes after them.", "structure": {"cell": {"a": 8.812, "b": 5.121, "c": 14.045, "beta": 90.64}, "sites": [["Ti", "4a", 0, 0.0002, 0], ["Ti", "4a", 0.0005, 0.0136, 0.295], ["Ti", "4a", 0.3325, 0.0097, 0.134], ["Ti", "4a", 0.3393, 0.0008, 0.8361], ["V", "4a", 0.1687, 0.4951, 0.4676], ["V", "4a", 0.171, 0.4874, 0.661], ["O", "4a", 0.0123, 0.3241, 0.5641], ["O", "4a", 0.1495, 0.1365, 0.398], ["O", "4a", 0.1665, 0.1844, 0.0653], ["O", "4a", 0.1782, 0.1336, 0.737], ["O", "4a", 0.334, 0.3411, 0.5632], ["O", "4a", 0.3437, 0.3186, 0.2356], ["O", "4a", 0.3567, 0.3516, 0.8992], ["O", "4a", 0.4841, 0.1583, 0.7313], ["O", "4a", 0.4973, 0.1987, 0.3964]], "relaxed_in": "r²SCAN+U (U = 1.4 eV on Ti and 1 eV on V)", "starting_structure": "a calculated one from the Alexandria database"}, "values": {"conductivity_W_per_m_K": null}, "ground_state": {"method": "r²SCAN+U", "program": "dft", "energy_above_hull_meV_per_atom": 9, "magnetic_order": "antiferromagnetic"}, "notes_on_the_results": {"notes": ["Those differ slightly, which adds to the error of any difference between the runs, and can by itself fail a check.", "The conductivity isn't settled, since the fitted force constants miss the cubic forces by 37.2%, where the limit is 25%. That is a failure of the fit, which in a magnet or a metal can come of the electrons changing their state as the atoms move.", "The solution itself came to 4.55 W/(m K), as a mean over directions. That and the figures below may be far off, and count as no values. The force constants were fitted to the forces in 66 randomly displaced supercells, with Born charges found by perturbation theory with PBEsol+U, on the crystal as relaxed in that, with a U of 4 eV on Ti and 2.4 eV on V.", "By direction, the solution came to 4.66 W/(m K) along a, 4.84 along b and 4.14 along c.", "The heat capacity is 3.65 MJ/(m³ K). In displacements as large as classical thermal motion's, the cubic forces are 26% of the harmonic ones. The strongest bonds set that figure, which says little of a loosely held atom. Over all the modes, most of which carry little heat, the phonons' widths are on average 3.5% of their frequencies. Four-phonon collisions make 6% of the scattering of those that carry the heat.", "Half of the heat is carried by phonons below 85 cm⁻¹, and nine tenths below 195, in a spectrum that reaches 668. Half is carried by free paths of over 19 nm, in modes that hold 0.55% of the heat capacity. Half is carried by phonons that are faster than 3.9 km/s, and half by those that live longer than 3.9 ps. These medians follow whichever modes still carry the heat, so more scattering can raise them.", "By frequency, 19% of the heat is carried below 50 cm⁻¹, and from there, in steps of 25 cm⁻¹, the shares are 20, 26, 11, 8, 4, 3, 2 and 3%, with 5% above 250. By branch, counted from the lowest at each wavevector, the first 6 carry 26, 17, 21, 5, 10 and 2%, and the other 84 together 19%.", "These are the 8 modes with the largest shares of the heat on this mesh of 210 wavevectors, each with its number of equivalent wavevectors, its frequency, speed and lifetime, and their joint share: branch 3 at q = (1/5, 0, 0), ×2, 60 cm⁻¹, 7.8 km/s, 12 ps, 4.1%; branch 3 at q = (0, 1/7, 0), ×2, 75 cm⁻¹, 7.9 km/s, 8.4 ps, 4.0%; branch 3 at q = (0, 0, 1/3), ×2, 61 cm⁻¹, 6.7 km/s, 12 ps, 3.6%; branch 1 at q = (0, 1/7, 0), ×2, 36 cm⁻¹, 3.8 km/s, 27 ps, 3.0%; branch 1 at q = (1/5, 0, 0), ×2, 31 cm⁻¹, 4.0 km/s, 27 ps, 2.5%; branch 3 at q = (1/5, 1/7, 0), ×4, 94 cm⁻¹, 7.1 km/s, 4.3 ps, 2.5%; branch 5 at q = (0, 1/7, 1/3), ×4, 98 cm⁻¹, 7.5 km/s, 3.5 ps, 2.4%; branch 1 at q = (0, 1/7, 1/3), ×4, 47 cm⁻¹, 3.9 km/s, 12 ps, 2.2%. The modes nearest Γ also stand for the longer waves that the mesh misses, so their shares, and those of the lowest frequencies, depend on the mesh.", "It would be 5% higher without four-phonon scattering, the same with one isotope of each element, and the same by relaxation times. Tunnelling between modes gives 23% of it, or 1.0 W/(m K), which is left out of the shares of the heat above. Our own correction for the longest sound waves, which phono3py's mesh samples poorly, gives 14% of the conductivity. In grains of 100 nm, whose walls scatter every phonon, it is 3.73 W/(m K), or 82% as much. That includes 1.0 W/(m K) of tunnelling, which was calculated again with the walls' scattering added to the modes' widths. Of the heat in those grains, tunnelling aside, half is carried below 95 cm⁻¹ and nine tenths below 221, and the lowest three branches carry 57%. With tunnelling, the conductivity within such a grain is 3.82 W/(m K) along a, 3.93 along b and 3.42 along c. Tunnelling isn't calculated again for the mean values without four-phonon scattering and with one isotope of each element, but is held at 1.0 W/(m K).", "By the fitted force constants, the lowest optical mode at Γ is 94 cm⁻¹, moving the atoms mostly along b, with 50% of its kinetic energy on Ti (23% on Ti1 and 21% on Ti3), 26% on O and 24% on V (13% on V2 and 10% on V1); and the lowest mode of the waves that double the cell, at q = (0, 0, 1/2), is 50 cm⁻¹, moving the atoms mostly along b, with 45% of its kinetic energy on Ti (13% on Ti1 and 12% on Ti3), 32% on O and 23% on V (12% on V1 and 11% on V2). A mode can be low because its atoms are heavy, so these shares needn't show which atom is held most loosely.", "A separate calculation of its harmonic spectrum, by frozen waves, found no imaginary mode at its own wavevectors.", "The remaining notes are on the crystal's structure and ground state.", "The crystal's relaxation began in space group P-3c1 with 30 atoms in the primitive cell, and didn't keep that symmetry."]}, "run_times": {"this_property": ["Drawing of randomly displaced supercells: 10 s on 4 vCPUs (AMD EPYC).", "r²SCAN+U single point, 70 runs (spin-polarised): from 3.6 min (240 atoms, 2 k-points) to 56 min (300 atoms, 4 k-points) on 16 vCPUs, summing to 16 h.", "r²SCAN+U single point, 2 runs (spin-polarised): 17 min (300 atoms, 2×2×2 k-mesh) and 20 min (240 atoms, 4 k-points) on 32 vCPUs (AMD EPYC).", "r²SCAN+U single point, with its SCF unconverged (300 atoms, 2 k-points, spin-polarised): 28 min on 32 vCPUs (AMD EPYC).", "r²SCAN+U single point, 2 runs (spin-polarised): 35 min (240 atoms, 4 k-points) and 5.8 h (300 atoms, 2 k-points) on 32 vCPUs.", "PBEsol+U single point, 3 runs (60 atoms, spin-polarised): from 33 s (16 k-points) to 83 s (60 k-points) on 16 vCPUs (AMD EPYC), summing to 2.7 min.", "PBEsol+U search for the lowest filling of the orbitals (60 atoms, 6 k-points, spin-polarised, light settings): 2.8 min on 16 vCPUs (AMD EPYC).", "PBEsol+U relaxation (60 atoms, 16 k-points, spin-polarised, 9 steps): 90 s on 16 vCPUs (AMD EPYC).", "PBEsol+U single point with band energies, 2 runs (60 atoms, 60 k-points, spin-polarised): 87 s (bands at 10 k-points) and 2.9 min (bands at 56 k-points) on 16 vCPUs (AMD EPYC).", "PBEsol+U DFPT permittivity and Born charges with their ground state (60 atoms, 36 k-points, 144-point k-mesh for the field's response in a reduced basis, spin-polarised): 37 min on 32 vCPUs (Intel Xeon).", "phono3py and FourPhonon, phonon Boltzmann transport with three-phonon scattering and randomly sampled four-phonon processes, after a fit of force constants to given forces (30 atoms, 210 three-phonon q-points): 25 min on 32 vCPUs (Intel Xeon).", "Together these used 526 vCPU-hours."]}}